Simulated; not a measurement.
{"formula": "SrGa2Si2O8", "space_group": "P2_1/c", "property": "phonon spectrum", "method": {"name": "harmonic phonons by finite displacements in r²SCAN", "program": "The DFT code for the forces and phonopy 4.13 for the interpolation, with our own scripts for the force constants and sums", "known_error": "In our tests of r²SCAN on insulators without moments, the highest optical frequency at Γ, without any longitudinal shift, was typically 1.3% from the measured one (91 crystals) and the entropy at 298 K 1.2% (62), with nine in ten within about 6 and 4%, but one soft polar mode was 30% too low."}, "notes": ["The force constants are from frozen waves at 8 distinct wavevectors, on a superlattice that is at least 16 Å across.", "The LO–TO splitting is from Born charges and ε∞ found by perturbation theory with r²SCAN.", "The optical frequencies at Γ are without the shift of the longitudinal modes.", "The sums over the modes are given whether or not the crystal survives to each temperature, and leave out anharmonicity and thermal expansion.", "An instability between the calculated wavevectors could be missed, as could a weak one to a uniform strain.", "The Debye temperature is that of a Debye spectrum with the same mean frequency, and can lie far from the usual one, which rests on the sound waves.", "The dispersion's lines are in the reciprocal axes of the conventional cell, and run from Γ up to the wave that doubles the primitive cell. A point with * is interpolated, which is least sure for the lowest branches, and can make a real mode imaginary. At ζ = 0 the longitudinal modes have their shift for that direction. Only the lowest and the highest modes are listed, and … stands for the rest.", "Wavevectors q are in the reciprocal axes of the conventional cell.", "The remaining notes are on the crystal's structure and ground state.", "The gap in r²SCAN is typically 20 to 30% too narrow, by our tests."], "caution": "The crystal's structure or ground state is in some doubt; see the notes after the results.", "values": {"has_imaginary_modes": false, "highest_frequency_cm-1": 1075, "optical_frequencies_at_gamma_cm-1": [64, 72, 74, 79, 83, 87, 93, 97, 100, 100, 108, 109, 110, 114, 115, 116, 120, 121, 124, 125, 128, 134, 135, 137, 138, 141, 147, 154, 155, 157, 159, 165, 171, 173, 177, 178, 181, 190, 195, 195, 198, 199, 203, 210, 214, 214, 214, 215, 223, 226, 227, 233, 241, 250, 255, 257, 260, 278, 280, 282, 283, 292, 295, 300, 308, 325, 328, 330, 337, 337, 340, 348, 349, 376, 376, 387, 391, 398, 399, 410, 413, 428, 430, 438, 440, 457, 461, 462, 465, 488, 495, 497, 499, 503, 511, 513, 517, 540, 545, 549, 561, 569, 577, 581, 590, 596, 600, 605, 609, 611, 626, 627, 638, 641, 650, 652, 653, 657, 668, 688, 697, 885, 887, 888, 888, 909, 909, 913, 918, 919, 920, 923, 924, 925, 925, 930, 931, 935, 940, 943, 943, 961, 963, 972, 978, 982, 1004, 1007, 1012, 1036, 1044, 1045, 1045], "highest_longitudinal_frequency_at_gamma_cm-1": 1075, "frequencies_at_zone_boundary_cm-1": {"q = (0, 0, 1/2)": [49, 49, 61, 61, 82, 82, 86, 86, 89, 89, 97, 97, 99, 99, 105, 105, 106, 106, 117, 117, 122, 122, 126, 126, 134, 134, 138, 138, 145, 145, 149, 149, 157, 157, 172, 172, 174, 174, 182, 182, 185, 185, 202, 202, 208, 208, 211, 211, 213, 213, 217, 217, 240, 240, 242, 242, 250, 250, 255, 255, 275, 275, 288, 288, 293, 293, 306, 306, 330, 330, 334, 334, 337, 337, 347, 347, 380, 380, 387, 387, 403, 403, 406, 406, 432, 432, 440, 440, 458, 458, 464, 464, 491, 491, 500, 500, 513, 513, 515, 515, 546, 546, 555, 555, 574, 574, 586, 586, 603, 603, 611, 611, 616, 616, 631, 631, 645, 645, 656, 656, 661, 661, 694, 694, 884, 884, 893, 893, 909, 909, 915, 915, 921, 921, 925, 925, 928, 928, 932, 932, 939, 939, 957, 957, 967, 967, 972, 972, 994, 994, 1031, 1031, 1040, 1040, 1046, 1046], "q = (1/2, 0, 0)": [50, 51, 61, 64, 77, 79, 81, 84, 89, 90, 95, 97, 100, 105, 106, 108, 113, 114, 118, 120, 121, 122, 123, 127, 131, 132, 136, 138, 139, 143, 143, 152, 159, 163, 169, 173, 173, 175, 182, 186, 188, 189, 193, 195, 196, 201, 201, 210, 212, 214, 221, 227, 229, 230, 236, 246, 251, 254, 261, 264, 281, 283, 289, 291, 294, 297, 307, 312, 320, 327, 333, 335, 339, 342, 349, 353, 377, 381, 383, 391, 397, 399, 410, 412, 429, 432, 438, 440, 457, 461, 465, 465, 491, 493, 495, 499, 504, 513, 514, 518, 543, 544, 548, 566, 574, 578, 585, 590, 599, 599, 606, 609, 615, 624, 626, 632, 649, 650, 655, 656, 666, 683, 683, 688, 885, 887, 887, 890, 908, 909, 913, 914, 918, 919, 923, 924, 927, 929, 934, 936, 938, 939, 940, 950, 959, 973, 976, 978, 999, 1007, 1009, 1015, 1036, 1050, 1063, 1067], "q = (0, 1/2, 0)": [53, 53, 58, 58, 77, 77, 86, 86, 90, 90, 93, 93, 107, 107, 107, 107, 109, 109, 114, 114, 120, 120, 127, 127, 128, 128, 135, 135, 148, 148, 160, 160, 163, 163, 170, 170, 175, 175, 176, 176, 182, 182, 194, 194, 207, 207, 208, 208, 216, 216, 218, 218, 233, 233, 247, 247, 251, 251, 261, 261, 273, 273, 282, 282, 301, 301, 304, 304, 330, 330, 338, 338, 342, 342, 346, 346, 377, 377, 389, 389, 400, 400, 405, 405, 432, 432, 439, 439, 458, 458, 466, 466, 495, 495, 499, 499, 513, 513, 515, 515, 543, 543, 555, 555, 570, 570, 587, 587, 601, 601, 603, 603, 621, 621, 633, 633, 644, 644, 653, 653, 675, 675, 690, 690, 884, 884, 896, 896, 909, 909, 919, 919, 923, 923, 924, 924, 930, 930, 934, 934, 936, 936, 954, 954, 965, 965, 970, 970, 1001, 1001, 1019, 1019, 1043, 1043, 1048, 1048], "q = (0, 1/2, 1/2)": [63, 63, 68, 68, 68, 68, 76, 76, 87, 87, 92, 92, 100, 100, 103, 103, 110, 110, 116, 116, 126, 126, 132, 132, 134, 134, 139, 139, 147, 147, 152, 152, 167, 167, 167, 167, 174, 174, 180, 180, 183, 183, 198, 198, 205, 205, 213, 213, 214, 214, 223, 223, 226, 226, 242, 242, 247, 247, 260, 260, 274, 274, 288, 288, 298, 298, 306, 306, 329, 329, 336, 336, 339, 339, 344, 344, 379, 379, 386, 386, 403, 403, 404, 404, 434, 434, 439, 439, 459, 459, 463, 463, 496, 496, 499, 499, 510, 510, 514, 514, 548, 548, 553, 553, 572, 572, 587, 587, 601, 601, 607, 607, 624, 624, 630, 630, 646, 646, 654, 654, 672, 672, 688, 688, 887, 887, 888, 888, 911, 911, 914, 914, 922, 922, 924, 924, 932, 932, 932, 932, 939, 939, 955, 955, 965, 965, 979, 979, 984, 984, 1031, 1031, 1040, 1040, 1048, 1048], "q = (1/2, 1/2, 0)": [64, 64, 74, 74, 78, 78, 83, 83, 91, 91, 93, 93, 101, 101, 105, 105, 113, 113, 120, 120, 125, 125, 128, 128, 132, 132, 135, 135, 144, 144, 154, 154, 155, 155, 163, 163, 170, 170, 181, 181, 186, 186, 194, 194, 198, 198, 204, 204, 207, 207, 227, 227, 236, 236, 245, 245, 251, 251, 264, 264, 282, 282, 285, 285, 300, 300, 308, 308, 327, 327, 335, 335, 340, 340, 348, 348, 379, 379, 387, 387, 401, 401, 406, 406, 432, 432, 438, 438, 458, 458, 465, 465, 493, 493, 499, 499, 510, 510, 516, 516, 542, 542, 561, 561, 572, 572, 590, 590, 601, 601, 602, 602, 623, 623, 636, 636, 644, 644, 662, 662, 672, 672, 680, 680, 884, 884, 891, 891, 907, 907, 915, 915, 920, 920, 928, 928, 929, 929, 932, 932, 935, 935, 953, 953, 961, 961, 979, 979, 1005, 1005, 1007, 1007, 1042, 1042, 1065, 1065], "q = (1/2, 0, 1/2)": [67, 67, 71, 71, 80, 80, 82, 82, 88, 88, 92, 92, 101, 101, 101, 101, 109, 109, 116, 116, 120, 120, 126, 126, 132, 132, 133, 133, 150, 150, 152, 152, 155, 155, 163, 163, 178, 178, 184, 184, 187, 187, 197, 197, 200, 200, 211, 211, 214, 214, 220, 220, 233, 233, 242, 242, 248, 248, 264, 264, 284, 284, 290, 290, 292, 292, 308, 308, 326, 326, 333, 333, 337, 337, 349, 349, 380, 380, 387, 387, 404, 404, 406, 406, 432, 432, 440, 440, 457, 457, 466, 466, 491, 491, 499, 499, 510, 510, 517, 517, 545, 545, 556, 556, 577, 577, 588, 588, 604, 604, 606, 606, 617, 617, 633, 633, 641, 641, 661, 661, 672, 672, 684, 684, 883, 883, 894, 894, 908, 908, 914, 914, 916, 916, 922, 922, 929, 929, 934, 934, 941, 941, 953, 953, 963, 963, 977, 977, 993, 993, 1021, 1021, 1046, 1046, 1058, 1058], "q = (1/2, 1/2, 1/2)": [70, 70, 71, 71, 78, 78, 85, 85, 88, 88, 93, 93, 97, 97, 100, 100, 108, 108, 110, 110, 120, 120, 127, 127, 136, 136, 138, 138, 149, 149, 150, 150, 167, 167, 172, 172, 176, 176, 178, 178, 182, 182, 196, 196, 204, 204, 204, 204, 214, 214, 218, 218, 224, 224, 246, 246, 256, 256, 259, 259, 283, 283, 289, 289, 296, 296, 307, 307, 331, 331, 333, 333, 338, 338, 345, 345, 380, 380, 384, 384, 403, 403, 405, 405, 433, 433, 439, 439, 457, 457, 464, 464, 493, 493, 500, 500, 512, 512, 513, 513, 548, 548, 555, 555, 574, 574, 591, 591, 601, 601, 605, 605, 623, 623, 631, 631, 652, 652, 658, 658, 674, 674, 677, 677, 886, 886, 888, 888, 911, 911, 913, 913, 919, 919, 923, 923, 931, 931, 934, 934, 942, 942, 955, 955, 960, 960, 970, 970, 997, 997, 1018, 1018, 1052, 1052, 1053, 1053]}, "dispersion_cm-1": {"(ζ, 0, 0)": {"ζ = 0": [0, 0, 0, 66, 72, 74, 79, 83, 87, 93, 97, 100, 101, 108, 109, 110, 114, "…", 1015, 1036, 1044, 1045, 1076], "ζ = 1/4*": [27, 32, 55, 63, 74, 82, 82, 87, 88, 91, 91, 95, 99, 104, 104, "…", 1014, 1036, 1048, 1052, 1073], "ζ = 1/2": [50, 51, 61, 64, 77, 79, 81, 84, 89, 90, 95, 97, 100, 105, 105, "…", 1015, 1036, 1050, 1063, 1067]}, "(0, ζ, 0)": {"ζ = 0": [0, 0, 0, 64, 72, 74, 79, 83, 87, 94, 97, 100, 100, 108, 109, 110, 114, "…", 1023, 1044, 1045, 1045, 1048], "ζ = 1/4*": [28, 31, 50, 70, 71, 76, 80, 83, 86, 89, 94, 98, 103, 105, 106, "…", 1015, 1022, 1043, 1043, 1047, 1048], "ζ = 1/2": [53, 53, 58, 58, 77, 77, 86, 86, 90, 90, 93, 93, 107, 107, 107, 107, 109, 109, 114, 114, 120, 120, 127, 127, 128, 128, 135, 135, 148, 148, "…", 970, 970, 1001, 1001, 1019, 1019, 1043, 1043, 1048, 1048]}, "(0, 0, ζ)": {"ζ = 0": [0, 0, 0, 64, 72, 74, 79, 83, 87, 93, 97, 100, 108, 108, 109, 110, 114, 115, "…", 1036, 1038, 1044, 1045, 1048], "ζ = 1/4*": [26, 33, 45, 65, 67, 81, 84, 88, 91, 92, 95, 97, 102, 104, 105, "…", 1037, 1037, 1042, 1046, 1047], "ζ = 1/2": [49, 49, 61, 61, 82, 82, 86, 86, 89, 89, 97, 97, 99, 99, 105, 105, 106, 106, 117, 117, 122, 122, 126, 126, 134, 134, 138, 138, 145, 145, "…", 972, 972, 994, 994, 1031, 1031, 1040, 1040, 1046, 1046]}}, "density_of_states": {"bin_width_cm-1": 100, "percent_of_modes": [8, 20, 14, 10, 9, 8, 10, 0, 3, 14, 4]}, "mean_frequency_cm-1": 451, "mean_frequency_by_element_cm-1": {"Sr": 122, "Ga": 256, "Si": 595, "O": 504}, "debye_temperature_of_the_mean_frequency_K": 864, "widest_gap_cm-1": 181, "branch_groups": [{"branches": 76, "range_cm-1": [0, 354], "kinetic_energy_percent": {"O": 50, "Ga": 25, "Sr": 16}}, {"branches": 8, "range_cm-1": [376, 413], "kinetic_energy_percent": {"O": 70, "Si": 18, "Ga": 11}}, {"branches": 4, "range_cm-1": [428, 441], "kinetic_energy_percent": {"O": 74, "Si": 18}}, {"branches": 4, "range_cm-1": [456, 469], "kinetic_energy_percent": {"O": 67, "Si": 28}}, {"branches": 8, "range_cm-1": [488, 526], "kinetic_energy_percent": {"O": 81, "Ga": 13}}, {"branches": 24, "range_cm-1": [540, 701], "kinetic_energy_percent": {"O": 70, "Si": 20, "Ga": 10}}, {"branches": 32, "range_cm-1": [882, 1075], "kinetic_energy_percent": {"O": 72, "Si": 27}}], "zero_point_energy_meV_per_atom": 83.8, "vibrational_free_energy_meV_per_atom": {"50 K": 84, "100 K": 82, "200 K": 73, "298 K": 58, "600 K": -21, "1000 K": -179}, "vibrational_entropy_J_per_K_mol_atoms": {"50 K": 1.4, "100 K": 4.9, "200 K": 11.9, "298 K": 17.9, "600 K": 31.7, "1000 K": 43.4}, "isochoric_heat_capacity_J_per_K_mol_atoms": {"50 K": 3.0, "100 K": 7.4, "200 K": 13.2, "298 K": 16.9, "600 K": 22.0, "1000 K": 23.7}, "isochoric_specific_heat_at_298_K_J_per_g_K": 0.535, "mean_on_site_force_constant_N_per_m": {"Sr": 93, "Ga": 403, "Si": 751, "O": 323}, "rms_displacement_along_one_axis_at_298_K_Å": {"Sr": 0.093, "Ga": 0.079, "Si": 0.075, "O": 0.1}, "rms_displacement_along_one_axis_at_0_K_Å": {"Sr": 0.043, "Ga": 0.038, "Si": 0.042, "O": 0.059}, "rms_displacement_by_axis_at_298_K_Å": {"Sr": {"a": 0.09, "b": 0.085, "c": 0.102}, "Ga": {"a": 0.079, "b": 0.075, "c": 0.081}, "Si": {"a": 0.075, "b": 0.073, "c": 0.078}, "O": {"a": 0.098, "b": 0.098, "c": 0.103}}}, "structure": {"cell": {"a": 8.406, "b": 9.512, "c": 9.01, "beta": 90.72}, "sites": [["Sr", "4e", 0.2484, 0.0865, 0.1113], ["Ga", "4e", 0.0731, 0.6902, 0.0534], ["Ga", "4e", 0.4305, 0.0747, 0.7282], ["Si", "4e", 0.0595, 0.0817, 0.7435], ["Si", "4e", 0.4463, 0.7008, 0.062], ["O", "4e", 0.0115, 0.0689, 0.3098], ["O", "4e", 0.0593, 0.6285, 0.6232], ["O", "4e", 0.0635, 0.1932, 0.6074], ["O", "4e", 0.2365, 0.0741, 0.8197], ["O", "4e", 0.2747, 0.6441, 0.0067], ["O", "4e", 0.4261, 0.1965, 0.5727], ["O", "4e", 0.4382, 0.6363, 0.6193], ["O", "4e", 0.4842, 0.0985, 0.3058]], "relaxed_in": "r²SCAN", "starting_structure": "a calculated one from the Materials Project"}, "ground_state": {"method": "r²SCAN", "program": "dft", "energy_above_hull_meV_per_atom": 0, "magnetic_order": "none"}, "notes_on_the_results": {"notes": ["The zone's boundary is listed only where a wave doubles the cell. The softest mode there has 33% of its kinetic energy on Ga, 30% on O, 25% on Sr and 12% on Si, and moves the atoms mostly along a.", "The remaining notes are on the crystal's structure and ground state.", "Learned potentials relaxed some other structures of this formula and put them higher, and DFT didn't calculate them, so one may still be lower."]}, "run_times": {"this_property": ["r²SCAN single point, 352 runs: from 13 s (52 atoms, 16 k-points) to 1.9 min (104 atoms, 8 k-points) on 16 vCPUs (AMD EPYC), summing to 2.9 h.", "r²SCAN DFPT permittivity and Born charges with their ground state (52 atoms, 16 k-points, further k-points of its own for the field's response): 47 s on 16 vCPUs (AMD EPYC).", "phonopy, phonon spectrum and thermal properties from given force constants (52 atoms): 19 s on 4 vCPUs (AMD EPYC).", "phonopy, phonon density of states from given force constants (52 atoms): 7 s on 4 vCPUs (AMD EPYC).", "phonopy, phonon dispersion from given force constants (52 atoms): 3 s on 4 vCPUs (AMD EPYC).", "Together these used 46 vCPU-hours."]}}